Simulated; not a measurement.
{"formula": "YPtIn4", "space_group": "Cmcm", "property": "relaxed structure and formation energy", "method": {"name": "r²SCAN", "program": "dft", "known_error": "On alloys and other crystals with few anions or none in our tests, it missed measured formation enthalpies by 0.05 eV per atom and volumes by 1.5% on average. Its competing phases and elements may have used any of our builds. Put on one zero, their energies agreed within 0.13 meV per atom in nine of ten, but about one magnetic run in fifty ended in another state."}, "notes": ["A learned potential took the relaxation's first steps, and DFT finished it. No distortion of lower symmetry was looked for, except any that an order of spins or orbitals brings, so the crystal may be unstable against one.", "The values with spin–orbit coupling rest on a further run, with no atom moved. All the others leave it out.", "The hull is built from a list of measured and predicted phases of these elements, in the same method. Most of those were relaxed by a learned potential and then loosely by DFT, which in a few left the potential's cell as it was.", "In our tests the cohesive energies of 22 transition metals missed by 0.4 eV per atom on average, and a compound carries its elements' errors in proportion.", "The states at the Fermi level are averaged over about 0.1 eV.", "A label such as In1 counts that element's sites, in the structure's order.", "The formation energy is relative to hcp Y (ferromagnetic in r²SCAN, unlike the real metal; the moments lower that metal by about 40 meV per Y atom), fcc Pt and tetragonal In.", "Our list of phases has no other structure of this formula, so none was compared."], "values": {"formation_energy_eV_per_atom": -0.602, "energy_above_hull_meV_per_atom": 39, "cohesive_energy_eV_per_atom": 3.83, "band_gap_eV": 0.0, "states_at_fermi_level_per_eV_per_atom": 0.23, "unenhanced_sommerfeld_coefficient_mJ_per_K2_per_mol_of_atoms": 0.53, "density_g_per_cm3": 8.93, "volume_Å3_per_atom": 23.04, "magnetic_order": "none", "formation_energy_with_spin_orbit_eV_per_atom": -0.597, "band_gap_with_spin_orbit_eV": 0.0, "states_at_fermi_level_with_spin_orbit_per_eV_per_atom": 0.23, "dimensions_of_bonding": 3, "is_polar": false, "nearest_neighbours_Å": {"Pt–In": 2.72, "In–In": 2.99, "Y–In": 3.14}, "neighbours": {"Y": "11 In at 3.14 to 3.60 Å and 2 Pt at 3.20 Å", "Pt": "7 In (2 at 2.72, 1 at 2.73 and 4 at 2.80 Å) and 2 Y at 3.20 Å", "In1": "6 In (2 at 2.99 and 4 at 3.10 Å) and 4 Y at 3.60 Å", "In2": "1 Pt at 2.73 Å, 8 In (4 at 3.10 and 4 at 3.31 Å) and 1 Y at 3.14 Å", "In3": "3 Pt (1 at 2.72 and 2 at 2.80 Å), 6 In at 2.99 to 3.31 Å and 3 Y (2 at 3.30 and 1 at 3.47 Å)"}, "lowest_mixture_of_other_formulas": [{"formula": "YPt2In7", "space_group": "I4/mmm", "share_of_atoms": 0.556, "formation_energy_eV_per_atom": -0.588, "structure_is_by_analogy": true}, {"formula": "YIn3", "space_group": "Pm-3m", "share_of_atoms": 0.222, "formation_energy_eV_per_atom": -0.528, "structure_is_from": "the Materials Project"}, {"formula": "YPtIn2", "space_group": "Cmcm", "share_of_atoms": 0.222, "formation_energy_eV_per_atom": -0.888, "structure_is_by_analogy": true}], "energy_above_that_mixture_meV_per_atom": 39}, "structure": {"cell": {"a": 4.406, "b": 16.37, "c": 7.666}, "sites": [["Y", "4c", 0, 0.3713, 0.25], ["Pt", "4c", 0, 0.73, 0.25], ["In", "4a", 0, 0, 0], ["In", "4c", 0, 0.5633, 0.25], ["In", "8f", 0, 0.1813, 0.05]], "relaxed_in": "r²SCAN", "before_relaxation": {"source": "a calculated one from the Alexandria database", "space_group": "Cmcm", "cell": {"a": 4.454, "b": 16.508, "c": 7.689}, "sites": [["Y", "4c", 0, 0.3708, 0.25], ["Pt", "4c", 0, 0.7296, 0.25], ["In", "4a", 0, 0, 0], ["In", "4c", 0, 0.5625, 0.25], ["In", "8f", 0, 0.1808, 0.0494]]}}, "notes_on_the_results": {"notes": ["The relaxed crystal is itself among the listed phases, one from Alexandria.", "No lower state came from starting with parallel or opposed spins."]}, "run_times": {"relaxation_and_ground_state": ["The learned potential PET-MAD, first guess at the structure, which DFT may not use (12 atoms): 16 s on 4 vCPUs (AMD EPYC).", "r²SCAN single point, 8 runs: from 12 s (12 atoms, 144 k-points, light settings) to 2.6 min (12 atoms, 144 k-points, spin-polarised, light settings) on 4 vCPUs, summing to 6.5 min.", "r²SCAN single point, 3 runs (24 atoms, 72 k-points, spin-polarised, light settings): 18 to 49 s each on 16 vCPUs, summing to 92 s.", "r²SCAN relaxation (12 atoms, 160 k-points, 4 steps): 12 s on 4 vCPUs (AMD EPYC 9R05).", "r²SCAN relaxation (12 atoms, 360 k-points, 4 steps): 11 s on 16 vCPUs (AMD EPYC).", "r²SCAN single point with band energies (12 atoms, 162 k-points, bands at 166 k-points): 29 s on 4 vCPUs (Intel Xeon 6975P-C).", "r²SCAN single point with density of states (12 atoms, 80 k-points, 640-point k-mesh for the density of states): 69 s on 4 vCPUs (Intel Xeon Platinum 8259CL).", "r²SCAN+SOC single point with density of states (12 atoms, 80 k-points, 640-point k-mesh for the density of states): 22 s on 16 vCPUs (AMD EPYC).", "Together these used 68 vCPU-minutes."]}}